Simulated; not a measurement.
{"formula": "CsRb2AlSb2", "space_group": "Ibam", "property": "orbital make-up of the electronic states", "method": {"name": "r²SCAN+rVV10, with Löwdin's projections of the states", "program": "our DFT code", "known_error": "In our tests on 61 crystals, our DFT code and VASP agreed within 0.05 eV on a centre and 1 point on a share nine times in ten, but another choice of orbitals often changes a share by 10 to 60% of itself, and typically moves a centre by 0.1 eV, or by 0.3 for an early metal's d and 0.7 for a metal's p."}, "notes": ["Our DFT code projects the states on free atoms' orbitals, made orthogonal by Löwdin's method, and our own script averages over energy, so counts and shares are approximate.", "A shell's centre is the mean energy of the middle 80% of its filled states, over all its element's atoms, and its marks are the means around their 10% and 90% points. Its count includes its share of the bonds, so a formally empty shell has one too.", "Energies are from the valence-band top, and states are counted down to −17 eV. A shell may have gaps between its marks, so its centre is a mean and needn't be a level. Weight in a distant band can pull a mark far out, and the centre too.", "The shares of the highest filled and the lowest empty state are means over any states that are degenerate with them. Those within 0.3 eV can differ, since a flatter band nearby can outweigh that state.", "The empty d shell of Cs isn't projected on, so the other atoms' shares take in part of that weight.", "These states are calculated without spin–orbit coupling, which would split Cs 5p, Rb 4p and Sb 5p.", "The remaining notes are on the crystal's structure and ground state.", "Without spin–orbit coupling, a narrow gap in r²SCAN+rVV10 of a compound of Sb, Te, Hg or Tl can be too wide as well as too narrow."], "caution": "Some of these results are doubtful; see the notes after them.", "structure": {"cell": {"a": 9.149, "b": 15.042, "c": 7.304}, "sites": [["Cs", "4a", 0, 0, 0.25], ["Rb", "8j", 0.1947, 0.3245, 0], ["Al", "4b", 0.5, 0, 0.25], ["Sb", "8j", 0.1691, 0.5914, 0]], "relaxed_in": "r²SCAN+rVV10", "starting_structure": "a calculated one from the Open Quantum Materials Database"}, "values": {"filled_shells": {"Cs 5p": {"electrons_per_atom": 6.0, "centre_eV": -10.11, "lower_mark_eV": -10.8, "upper_mark_eV": -9.4}, "Rb 4p": {"electrons_per_atom": 6.0, "centre_eV": -12.22, "lower_mark_eV": -12.3, "upper_mark_eV": -12.1}, "Al 3p": {"electrons_per_atom": 2.0, "centre_eV": null, "lower_mark_eV": null, "upper_mark_eV": -1.0}, "Sb 5s": {"electrons_per_atom": 1.6, "centre_eV": -8.26, "lower_mark_eV": -9.4, "upper_mark_eV": -5.2}, "Sb 5p": {"electrons_per_atom": 4.3, "centre_eV": -1.3, "lower_mark_eV": -3.6, "upper_mark_eV": -0.3}}, "shares_within_0.3_eV_of_the_valence_band_top_percent": {"Sb 5p": 91, "the rest": 8}, "shares_within_0.3_eV_of_the_conduction_band_bottom_percent": {"Sb 5s": 15, "Sb 5p": 10, "Al 3p": 2, "the rest": 73}, "shares_of_the_highest_filled_state_percent": {"Sb 5p": 94, "the rest": 6}, "shares_of_the_lowest_empty_state_percent": {"Sb 5s": 24, "Sb 5p": 1, "the rest": 75}}, "ground_state": {"method": "r²SCAN+rVV10", "program": "our DFT code", "energy_above_hull_meV_per_atom": 23, "magnetic_order": "none"}, "notes_on_the_results": {"notes": ["Part of Al 3p lies far down, among the s bands, which pull its lower mark down to −8.9 eV, and can pull its centre too, which comes out at −3.59 eV, so neither is given as a value.", "The highest energy at which Cs 5p holds most of the states is −9.22 eV, with no empty range between that and the next filled states. The highest energy at which Rb 4p holds most of the states is −12.07 eV, and the next band begins 0.85 eV above that.", "The rest of the states lies in shells that aren't named, such as most elements' outer s, or in no orbital, as between the atoms. At the conduction-band bottom it is so large that the named shells are a poor description. Most metals' empty p shells aren't projected on, so their neighbours' counts and shares take in part of that weight."]}, "run_times": {"this_property": ["Our DFT code, r²SCAN+rVV10 single point with density of states (12 atoms, 5×5×5 k-mesh, 9×9×9 k-mesh for the density of states): 72 s on 16 vCPUs (Intel Xeon)."]}}